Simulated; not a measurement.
{"formula": "Zr2NiAl", "space_group": "P2_1/m", "property": "optical response and colour of a metal", "method": {"name": "r²SCAN", "program": "dft", "known_error": "In our tests on 21 metals, its reflectance near 633 nm missed the measured one by 4 percentage points in the median, but by 19 to 28 in copper, TiN and AuAl₂, and in an earlier test by 38 in VN."}, "notes": ["The spectrum is that of independent particles, without local fields or spin–orbit coupling. The free electrons' damping isn't calculated, but taken as 0.1 eV. The transitions between bands are smeared by 0.1 eV, and their lifetimes, which would smooth peaks and dips, are left out.", "A reflectance is a flat surface's at normal incidence, and the colour is that of its mirror reflection in daylight. They and ε are means over polarisations. The film is free-standing and has that mean ε, and the sunlight is AM1.5G. The sphere is far smaller than the wavelength, and a value for a range is a mean over photon energy.", "The lowest plasmon is taken as the first energy at which ε₁ rises through zero with an ε₂ under 2, or under 5 if that zero is sharp. The strongest peak of energy loss can lie far higher. Over 8 eV ε₁ often grazes zero, so the plasmon can be many eV wide, and another zero could have counted. Its energy hasn't been tested against measurement."], "structure": {"cell": {"a": 5.71, "b": 4.516, "c": 5.76, "beta": 108.03}, "sites": [["Zr", "2e", 0.1335, 0.25, 0.4271], ["Zr", "2e", 0.751, 0.25, 0.8728], ["Ni", "2e", 0.2448, 0.25, 0.8984], ["Al", "2e", 0.593, 0.25, 0.303]], "relaxed_in": "r²SCAN", "starting_structure": "a calculated one from the Alexandria database"}, "values": {"unscreened_plasma_energy_of_free_electrons_eV": 2.99, "least_unscreened_plasma_energy_over_polarisations_eV": 2.18, "polarisation_of_plasmon_and_onset": "in the direction in which the crystal conducts best", "lowest_plasmon_eV": 16.13, "interband_onset_eV": null, "reflectance_percent": {"450 nm": 51, "550 nm": 50, "633 nm": 52, "650 nm": 52}, "permittivity_at_633_nm": {"ε1": 3.5, "ε2": 21}, "interband_ε2": {"0.5 eV": 71, "0.75 eV": 50, "1 eV": 36, "1.25 eV": 30, "1.5 eV": 24, "2 eV": 21, "3 eV": 17, "5 eV": 9.7}, "colour_CIELAB": {"L*": 77, "a*": 2, "b*": 0, "C*": 2}, "sunlight_absorbed_by_an_opaque_piece_percent": 44, "daylight_through_a_10_nm_film_percent": 23, "width_of_hyperbolic_range_eV": 0.0, "absorption_of_a_small_sphere_in_water_um2_per_um3": {"400 to 700 nm": 13, "700 to 1350 nm": 5.3}, "mean_interband_ε2_from_800_to_2500_nm": 40}, "ground_state": {"method": "r²SCAN", "program": "dft", "energy_above_hull_meV_per_atom": 74, "magnetic_order": "none"}, "notes_on_the_results": {"notes": ["The free electrons' plasma energy is 2.99 eV (3.4 along b, 3.2 along a and 2.2 perpendicular to the ab plane). The plasmon is given for light polarised in the direction in which the crystal conducts best. That polarisation's ε₁ first rises through zero at 1.55 eV, but with an ε₂ of 21 that is too damped to count as a plasmon. The lowest zero that is sharp, or has little loss, is the plasmon at 16.13 eV.", "For light polarised in the direction in which the crystal conducts best, the ε₂ of the transitions between bands is already over 1 at 0.3 eV, the lowest energy that is looked at, so no onset is given. A clear window, in which it stays under 1 just above the plasmon, is looked for only where the plasmon lies under 5 eV.", "At 633 nm, depending on the polarisation, the reflectance runs from 49 to 54%, a contrast of 5 points.", "The absorption of a small sphere of it in water has no strong, clear peak between 0.5 and 5 eV, but rises to 54 μm² per μm³ by 5 eV. The sphere's plasmon needs ε₁ near −3.5 and a small ε₂.", "From 0.3 eV, the lowest energy that is looked at, to 1.56 eV, ε₁ is negative for one polarisation and positive for another, and that is the widest of several such stretches. But to count as hyperbolic it has to be larger in size than ε₂ in both, and no such range is 0.05 eV wide. Within that stretch it comes nearest at 0.33 eV, where ε is −30 + 68i along a and 25 + 60i perpendicular to the ab plane."]}, "run_times": {"this_property": ["r²SCAN single point with independent-particle optics (8 atoms, 448 k-points, 118 bands, k·p interpolation between the k-points): 3.7 min on 4 vCPUs (Intel Xeon)."]}}